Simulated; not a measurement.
{"formula": "NbFeRhZn", "space_group": "F-43m", "property": "plasma frequency and Fermi velocity", "method": {"name": "r²SCAN", "program": "The DFT code and BoltzTraP2 26.3.1", "known_error": "In our tests on 28 metals, its plasma frequencies missed the measured ones by 13% in the median and were mostly too high, most of all in the magnets Fe and FeSn, at 1.7 and 2.6 times the measured."}, "notes": ["BoltzTraP2 interpolated the bands from 288 irreducible k-points. The sums over the Fermi surface are at 300 K, without spin–orbit coupling, averaged over magnetic domains. The plasma frequency is Drude's, unscreened. All electrons are taken to have one mean free path λ, which isn't calculated. Correlations that make electrons heavier are left out.", "These are the figures of the magnetic order that is given, and can change much with that order.", "The remaining notes are on the crystal's structure and ground state.", "r²SCAN puts the magnetic metals Cr, Fe and Co too low in energy beside many of their compounds, so one that has been made can seem unstable, most of all where that element is among its competing phases.", "r²SCAN can give a metal moments that are too large, or that the real one lacks, and can choose the wrong order."], "caution": "The crystal's structure or ground state is in some doubt; see the notes after the results.", "structure": {"cell": {"a": 6.084}, "sites": [["Nb", "4a", 0, 0, 0], ["Fe", "4c", 0.25, 0.25, 0.25], ["Rh", "4d", 0.75, 0.75, 0.75], ["Zn", "4b", 0.5, 0.5, 0.5]], "relaxed_in": "r²SCAN", "starting_structure": "a calculated one from the Open Quantum Materials Database"}, "values": {"plasma_frequency_eV": 2.22, "rms_fermi_velocity_1e5_m_per_s": 2.29, "resistivity_times_mean_free_path_1e-16_ohm_m2": 24.9}, "ground_state": {"method": "r²SCAN", "program": "dft", "energy_above_hull_meV_per_atom": 103, "magnetic_order": "antiferromagnetic"}, "notes_on_the_results": {"notes": ["On their own k-mesh, these sums have 0.51 states per eV and atom at the Fermi level.", "The remaining notes are on the crystal's structure and ground state.", "In its magnetic order, a distortion strains the crystal by up to 1.3%, which is averaged out in the structure that is given."]}, "run_times": {"this_property": ["r²SCAN single point with band energies, 5 runs (16 atoms, 1,024 k-points, spin-polarised): from 65 s (bands at 100 k-points) to 2.4 min (bands at 288 k-points) on 16 vCPUs (AMD EPYC), summing to 8.8 min.", "BoltzTraP2, band interpolation and Boltzmann transport, 3 runs (16 atoms, 20 bands): from 5 s (46 irreducible k-points) to 7 s (288 irreducible k-points) on 4 vCPUs, summing to 17 s.", "Together these used 2.4 vCPU-hours."]}}